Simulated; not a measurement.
{"formula": "Y6PtS5", "space_group": "C2/m", "property": "band gap", "method": {"name": "HSE06, without phonons or spin–orbit coupling, but for the values that name the coupling", "program": "dft", "known_error": "In our tests HSE06 closed several narrow gaps, of up to 0.3 eV, and an optical one of 0.75 eV. A zero can also be false where the real crystal has a lower symmetry."}, "notes": ["The calculation keeps the crystal's symmetry, so it could miss a gap that needs orbitals or charges to order, or atoms to pair."], "structure": {"cell": {"a": 6.864, "b": 11.88, "c": 6.836, "beta": 109.67}, "sites": [["Y", "4i", 0.2482, 0, 0.7504], ["Y", "8j", 0.2469, 0.1659, 0.2463], ["Pt", "2a", 0, 0, 0], ["S", "2d", 0, 0.5, 0.5], ["S", "4g", 0, 0.3342, 0], ["S", "4h", 0, 0.1712, 0.5]], "relaxed_in": "r²SCAN", "starting_structure": "a calculated one from the Alexandria database"}, "values": {"band_gap_eV": 0.0, "band_gap_with_spin_orbit_eV": 0.0}, "ground_state": {"method": "r²SCAN", "program": "dft", "energy_above_hull_meV_per_atom": 0, "band_gap_eV": 0.0, "band_gap_with_spin_orbit_eV": 0.0, "magnetic_order": "none"}, "notes_on_the_results": {"notes": ["When HSE06 is made self-consistent with spin–orbit coupling, there is still no gap."]}, "run_times": {"this_property": ["HSE06 single point with band energies (12 atoms, 4×4×4 k-mesh, bands at 10 k-points): 34 s on 16 vCPUs (AMD EPYC).", "HSE06 single point (12 atoms, 4×4×4 k-mesh): 22 s on 16 vCPUs (AMD EPYC).", "r²SCAN+SOC single point with band energies (12 atoms, 5×5×5 k-mesh, with a search for the band edges over many further k-points): 36 s on 16 vCPUs (AMD EPYC).", "HSE06+SOC single point with band energies (12 atoms, 4×4×4 k-mesh, bands at 3 k-points): 2.6 min on 32 vCPUs (AMD EPYC).", "Together these used 1.8 vCPU-hours."]}}